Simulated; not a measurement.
{"material": "amorphous Si₄₆Sn₁₅Te₃₉", "nominal_atomic_percent": {"Si": 46.0, "Sn": 15.0, "Te": 39.0}, "how_its_cells_were_made": "A learned potential (a NEP) cooled 6 melts of about 100 atoms (starting temperature 1200 K) at 0.7 K/ps, under 0.3 GPa, and another, PET-MAD, annealed them. VASP, in r²SCAN+rVV10 without spin, then relaxed each glass's atoms and volume at 0 K. The melts were cooled under a load, which was chosen to bring six trial glasses near their measured densities. So fast a quench leaves more disorder than a real glass has, and the composition may really crystallise or unmix.", "cell": "Number 3 of 6. One cell's values scatter about the glass's.", "atoms_in_the_cell": {"Si": 46, "Sn": 15, "Te": 39}, "structure": {"method": "A learned potential's quench, last relaxed in r²SCAN+rVV10 by our DFT code.", "cubic_cell_side_angstrom": 14.365, "positions_angstrom": {"Si": [[13.1, 4.89, 0.22], [8.59, 11.25, 12.04], [8.39, 14.09, 8.26], [7.14, 0.33, 13.97], [1.32, 2.34, 10.73], [6.5, 4.12, 1.42], [5.8, 4.68, 5.14], [9.46, 2.61, 10.84], [11.39, 4.39, 1.82], [6.63, 3.16, 3.57], [4.29, 9.83, 13.53], [13.85, 10.02, 11.28], [9.16, 13.5, 2.88], [7.83, 3.41, 12.38], [8.07, 11.19, 14.34], [11.62, 10.99, 1.9], [11.58, 2.66, 11.9], [1.2, 11.43, 11.96], [6.67, 14.36, 11.63], [1.99, 10.45, 13.98], [13.35, 2.03, 10.48], [6.65, 12.05, 11.09], [13.3, 1.06, 0.89], [5.77, 11.06, 0.59], [9.97, 13.06, 11.4], [8.65, 0.41, 10.47], [10.69, 13.55, 13.55], [8.8, 13.3, 0.55], [0.45, 13.59, 12.29], [14.12, 13.35, 0.14], [0.09, 9.07, 0.23], [10.03, 2.58, 0.97], [11.01, 12.23, 3.73], [4.86, 10.53, 11.32], [11.66, 12.84, 9.81], [13.55, 14.09, 10.34], [11.45, 1.39, 13.88], [2.7, 7.07, 5.66], [12.65, 9.84, 13.25], [12.38, 1.13, 3.06], [7.81, 2.59, 0.16], [4.61, 3.69, 6.92], [3.08, 1.85, 6.74], [1.43, 1.73, 8.44], [10.04, 1.28, 2.9], [12.27, 11.95, 14.26]], "Sn": [[9.33, 8.83, 8.41], [1.75, 4.49, 3.1], [5.42, 5.98, 10.95], [2.4, 9.02, 8.86], [6.91, 6.79, 0.78], [10.78, 7.94, 13.72], [4.77, 1.15, 3.22], [10.35, 5.3, 5.54], [0.53, 5.8, 8.83], [6.86, 0.75, 6.25], [13.08, 9.41, 6.05], [4.76, 1.12, 10.08], [5.62, 9.95, 5.44], [7.9, 6.2, 9.02], [4.35, 12.51, 4.28]], "Te": [[8.92, 2.63, 4.74], [7.18, 11.86, 8.6], [10.07, 4.25, 9.01], [0.37, 6.25, 5.35], [10.43, 10.4, 5.37], [13.56, 3.04, 8.1], [4.25, 6.23, 3.81], [2.74, 9.6, 5.69], [2.06, 4.64, 11.17], [2.94, 11.73, 10.12], [7.31, 12.53, 4.42], [10.13, 6.33, 2.75], [4.94, 9.73, 2.54], [1.97, 1.79, 4.49], [12.15, 5.12, 12.23], [0.6, 13.69, 8.28], [4.33, 7.28, 13.72], [13.4, 9.35, 2.58], [0.67, 6.56, 0.52], [5.29, 8.84, 9.49], [8.07, 5.89, 12.56], [4.17, 13.92, 7.01], [12.51, 10.52, 9.19], [0.83, 7.93, 11.29], [9.42, 9.61, 1.45], [12.84, 3.51, 3.82], [13.11, 13.53, 4.43], [4.08, 3.26, 1.24], [5.32, 3.18, 12.11], [6.52, 2.96, 8.35], [9.19, 8.92, 11.42], [1.72, 12.31, 1.38], [3.54, 5.91, 7.85], [10.85, 13.87, 7.65], [5.0, 13.56, 0.49], [11.7, 7.31, 7.53], [7.55, 6.33, 6.1], [0.46, 2.98, 0.26], [2.45, 0.78, 12.4]]}}, "density": {"method": "The volume that VASP's r²SCAN+rVV10 gave after the learned potential's quench.", "known_error": "It was about 4% under the measured density in 32 chalcogenide glasses and films.", "g_per_cm3": 4.51}, "thermal_conductivity": {"method": "Calculated by the harmonic theory of Allen and Feldman, in r²SCAN+rVV10 without spin, by our plane-wave PAW DFT code. That relaxed the cell's atoms again at its volume, to 0.003 eV/Å, and found its force constants by perturbation theory, at 300 eV and Γ. They were interpolated to 4×4×4 wavevectors, with the long-ranged forces of the Born charges. A mode's diffusivity sums its couplings to the others by the heat flux, and we gave that sum's delta function a Gaussian's standard deviation of 0.43 meV, which is four spacings of the lower half of the modes. The modes have Bose–Einstein statistics, and the structure is frozen at every temperature. Anharmonicity, the long free paths of sound waves, any electrons' heat and a film's interfaces are left out.", "known_error": "It usually reads low, and it failed its check on changes. For about 35 chalcogenide glasses and films at room temperature, it gave a median of about 0.75 of the measured value, and 0.6 to 1.15 for eight in ten. Most bulk selenides read about 0.7, as did Ge₂Sb₂Te₅, the best-measured film, while one laboratory's films and two Te-rich glasses mostly read high. It followed the changes among bulk Ge–Ga–Se glasses, but among like tellurides it did worse than assuming none. Other temperatures are unchecked, and many such glasses soften or crystallise below 600 K.", "at_300_k_w_per_m_k": 0.154, "along_x_y_and_z_at_300_k_w_per_m_k": [0.169, 0.158, 0.135], "by_temperature_w_per_m_k": {"100 K": 0.133, "150 K": 0.143, "200 K": 0.149, "250 K": 0.152, "300 K": 0.154, "400 K": 0.156, "500 K": 0.157, "600 K": 0.158}}, "dielectric_response": {"method": "Perturbation theory in r²SCAN+rVV10 by our DFT code, on one shifted k-point, with the ions' part from the harmonic modes at Γ. One soft mode can dominate that part in a cell.", "known_error": "These weren't checked against measurements, and defect levels in a quenched cell's gap can inflate them. In 99 chalcogenide cells the electronic constant was a median 6% above that of a method in VASP, and the static one 9%. In this cell, the program warned that the k-points may be too few for this response.", "electronic_dielectric_constant": 14.4, "static_dielectric_constant": 21.5, "mean_born_charges_e": {"Si": 0.61, "Sn": 2.54, "Te": -1.7}}, "run_times": ["r²SCAN+rVV10 relaxation, perturbation theory with a field and Allen–Feldman sums in our DFT code (100 atoms): 808 s on 16 vCPUs (AMD EPYC)."]}